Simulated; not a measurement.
{"formula": "BaTiO3", "space_group": "P4mm", "property": "point defect", "of": {"defect": "P on O's site", "site": ["O", "1b", 0.5, 0.5, 0.0391]}, "method": {"name": "DD-RSH-CAM supercell at one k-point, with the atoms relaxed from where r²SCAN left them after a search in PBEsol, and corrected for its size, with r²SCAN's changes of energy in a larger supercell of 130 atoms", "program": "VASP 6.6.1, with our DFT code for the band gap and the permittivities, and pydefect 0.10.1 for the correction", "known_error": "This sort of defect wasn't checked systematically, but donors' levels deeper than 0.1 eV were 0.4 eV from measured ones on average, and anion vacancies' 0.2 eV; those tests had no larger supercell and no relaxation in the hybrid. This method failed a later check on impurities of many sorts, though it would have passed without the cases in Ge. It missed 6 of 24 measured levels, and we allowed at most a fifth. With each missed one put at a band edge, it was off by 19% of the gap on average, and a guess of mid-gap by 28%. That leaves out 82 more, which it hadn't settled or hadn't been run for. Of the 17 in hosts other than Ge it missed 3, and was off by 14%, against that guess's 25%."}, "notes": ["The remaining notes are on the crystal's structure and ground state.", "The gap in r²SCAN is typically 20 to 30% too narrow, by our tests."], "caution": "Some of these results are doubtful; see the notes after them.", "values": {"host_band_gap_eV": 4.34, "stable_charges": [3, -1], "further_charges_may_be_stable": true, "transition_levels": [{"charges": "+3/-1", "above_valence_band_eV": 3.16, "below_conduction_band_eV": 1.18}]}, "structure": {"cell": {"a": 3.972, "c": 4.113}, "sites": [["Ba", "1a", 0, 0, 0], ["Ti", "1b", 0.5, 0.5, 0.4819], ["O", "1b", 0.5, 0.5, 0.0391], ["O", "2c", 0.5, 0, 0.5222]], "relaxed_in": "r²SCAN", "starting_structure": "a measured one from the Crystallography Open Database"}, "ground_state": {"method": "r²SCAN", "program": "our DFT code", "energy_above_hull_meV_per_atom": 0, "magnetic_order": "none"}, "notes_on_the_results": {"notes": ["By its imaginary polar vibration the perfect crystal would distort at 0 K, and these numbers are for the undistorted form.", "Charges from +3 to −1 were calculated, in a supercell of 60 atoms whose images lie 9.8 Å apart. There, at one mean-value k-point, away from Γ, VASP relaxed 40 defect structures with PBEsol, and then, with r²SCAN, the best at each charge that the defect held. A relaxation stops, often at its first step in the second functional, once it is predicted to gain under 4 meV more in the first or 8 meV in the second, and that gain is counted. One that runs out of steps may have up to 50 meV left. The size correction (after Kumagai and Oba) uses a static permittivity taken as 21 to over 200 by axis. In our DFT code's perturbation theory with r²SCAN a polar vibration is imaginary, at 129i cm⁻¹, so the crystal has no static permittivity of its own, and that vibration is taken as real and very soft. Each of two sites of O had its own search through the charges. The numbers here are for the site O1, on which the defect costs least in r²SCAN, to within 0.05 eV, at a charge of +3.", "VASP then relaxed the perfect cell and five of the defect's structures in DD-RSH-CAM, on the same lattice. The perfect cell's atoms moved by up to 0.03 Å, which gained 0.13 eV, and the defect's structures were given the same moves beforehand. The valence-band top is the perfect cell's highest level, moved by r²SCAN's step from its k-point to the true top. The gap of 4.34 eV is DD-RSH-CAM's by our DFT code on r²SCAN's structure, plus the 0.06 eV by which relaxing widened it at the cell's k-point. DD-RSH-CAM's share of exact exchange falls from 100% at short range to 18% at long range, which is the inverse of the crystal's electronic permittivity, and is half way between at 0.3 Å. Where a band edge is made of d levels whose shell isn't full, DD-RSH-CAM's gap can be far too wide: by 1 to 3 eV in the monoxides from MnO to NiO (Liu et al., 2020, J. Phys.: Condens. Matter 32, 015502). In our tests it is 0.7 eV too wide in TiO₂, whose shell is empty, and in LiCoO₂, whose cobalt has no moment, it is 6.5 eV where HSE06 gives 4.2.", "With r²SCAN, VASP also relaxed the states that are stable or nearly so in a larger supercell, of 130 atoms whose images lie 12.6 Å apart, and corrected them likewise. That changed their energies by −0.15 eV at +3, −0.13 eV at +2, −0.07 eV at +1, +0.03 eV at 0 and +0.02 eV at −1. DD-RSH-CAM wasn't run in that cell, and its energies at those charges are given the same changes.", "As the Fermi level rises through the gap, the defect's charge goes from +3 to −1. (+3/−1) lies 3.16 eV above the valence-band top and 1.18 eV below the conduction-band bottom. It takes more than one electron at once (negative U), and there the charge +2 lies 0.52 eV higher, +1 lies 0.25 eV higher and 0 lies 0.36 eV higher.", "Counting from the valence-band top, the study from r²SCAN's energies, in HSE06's gap of 3.3 eV, has (+3/−1) at 2.47 eV. That puts (+3/−1) 0.84 eV below HSE06's conduction-band bottom.", "At a charge of −1, it has 2 Ti at 2.18 to 2.32 Å and 4 Ba at 2.91 to 2.94 Å, where O had 2 Ti at 1.78 to 2.34 Å and 4 Ba at 2.82 Å. At a charge of +3, it has 2 O at 1.61 Å, where O had 1 Ti at 1.78 Å (of which 1 Ti is now 2.17 Å away), and lies 1.3 Å off the site, and one Ti atom has moved 0.9 Å away from the defect's site.", "At a charge of +1 it can rearrange, but the best such structure that was found misses being stable by 0.25 eV where it comes nearest: it has 1 O at 1.71 Å, where O had 1 Ti at 1.78 Å (of which 1 Ti is now 2.25 Å away), and one O atom has moved 0.9 Å towards the defect's site.", "The defect's own relaxation in DD-RSH-CAM gained 0.14 eV at +3, 0.09 eV at +2, 0.08 eV at +1, 0.10 eV at 0 and 0.08 eV at −1.", "The following capture's numbers are only for information, and aren't settled, since one of its two states isn't counted as stable. At a charge of −1 the defect can capture a hole from the valence-band top, which frees 2.80 eV. The atoms then move, by 1.8 amu^½ Å in mass-weighted distance, and give 0.88 eV to phonons, so the emission peaks at 1.93 eV. Of that relaxation, 0.36 eV is the correction for the cell's size, mostly for the ions' polarisation beyond it. The motion and its forces are only those within the cell. By the forces that set off that motion, the phonons' mean energy is 63 meV, and so the Huang–Rhys factor is 14. That makes the band 0.55 eV wide at half its height in the cold, and 0.60 eV at 300 K. The two states' parabolas cross 1.1 eV up, which is the classical barrier to capture without light. Any error in DD-RSH-CAM's gap passes into these energies. This capture is at the level (0/−1), 2.80 eV above the valence-band top and 1.54 eV below the conduction-band bottom. That isn't among the levels above, since the state at a charge of 0 misses being stable by 0.36 eV where it comes nearest. In that state, with one unpaired electron and 50% of the atoms' spin on one P, it has 2 Ti at 2.29 to 2.36 Å and 4 Ba at 2.92 to 2.95 Å, where O had 2 Ti at 1.78 to 2.34 Å and 4 Ba at 2.82 Å.", "The levels on the other site are only for information, and are from r²SCAN's energies in the first supercell, counted from HSE06's valence-band top. On O2 it costs 0.07 eV more in mid-gap, and has (+3/−1) at 2.48 eV.", "No charge more positive than +3 was calculated, though it may reach one, so a level may be missing. Only the nearest neighbours are listed, so longer bonds may be left out. An element's sites are numbered in the order in which the structure lists them.", "Another form of this crystal is 2 meV per atom lower, so this one may be unstable to a distortion that this supercell can't hold.", "The functionals r²SCAN, HSE06 and DD-RSH-CAM agree that this defect can turn positive (a donor level) or negative (an acceptor level), and that it is stable at a charge of +3 and −1. A level counts here however deep it is, and needn't dope the crystal. Further charges may be stable in each. The one level that can be compared is (+3/−1): r²SCAN, HSE06 and DD-RSH-CAM put it 75%, 77% and 73% of the way up their gaps, and differ by 4% of the gap. These results aren't independent: each hybrid starts from r²SCAN's structures and spins and tries no other charge, and r²SCAN takes HSE06's band edges."]}, "run_times": {"this_property": ["Our DFT code, r²SCAN DFPT permittivity and Born charges with their ground state (5 atoms, 250 k-points, further k-points of its own for the field's response): 17 s on 4 vCPUs (Intel Xeon).", "Our DFT code, RPA@r²SCAN dielectric matrix at one q-point with its ground state (5 atoms, 8 k-points, 582 empty bands, 150 eV screening cutoff): 5 s on 4 vCPUs (AMD EPYC).", "Our DFT code, DD-RSH-CAM single point (5 atoms, 128 k-points): 12 s on 16 vCPUs (AMD EPYC).", "Our DFT code, r²SCAN single point (5 atoms, 128 k-points): 5 s on 4 vCPUs (AMD EPYC).", "Our DFT code, HSE06 single point (5 atoms, 128 k-points): 11 s on 16 vCPUs (AMD EPYC).", "Our DFT code, r²SCAN single point with band energies (5 atoms, 250 k-points, bands at 4 k-points): 5 s on 4 vCPUs (AMD EPYC).", "Our DFT code, r²SCAN DFPT Γ-point phonons, permittivity and Born charges with their ground state (5 atoms, 250 k-points, further k-points of its own for the field's response): 31 s on 4 vCPUs (Intel Xeon).", "pydefect, finite-size charge corrections, 54 runs: 2 to 5 s each on 4 vCPUs, summing to 2.7 min.", "Its runs, timed or not, include those on the perfect crystal, and the semilocal search for the defect's structures."]}}